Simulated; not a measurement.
{"formula": "Ba2MgAu4Sn3", "space_group": "P-4m2", "property": "plasma frequency and Fermi velocity", "method": {"name": "r²SCAN", "program": "The DFT code and BoltzTraP2 26.3.1", "known_error": "In our tests on 28 metals, its plasma frequencies missed the measured ones by 13% in the median and were mostly too high, most of all in the magnets Fe and FeSn, at 1.7 and 2.6 times the measured."}, "notes": ["BoltzTraP2 interpolated the bands from 216 irreducible k-points. The sums over the Fermi surface are at 300 K, without spin–orbit coupling. The plasma frequency is Drude's, unscreened. All electrons are taken to have one mean free path λ, which isn't calculated. Correlations that make electrons heavier are left out."], "structure": {"cell": {"a": 4.817, "c": 11.159}, "sites": [["Ba", "2g", 0, 0.5, 0.2596], ["Mg", "1a", 0, 0, 0], ["Au", "1c", 0.5, 0.5, 0.5], ["Au", "1d", 0, 0, 0.5], ["Au", "2g", 0, 0.5, 0.8756], ["Sn", "1b", 0.5, 0.5, 0], ["Sn", "2g", 0, 0.5, 0.6278]], "relaxed_in": "r²SCAN", "starting_structure": "a calculated one from the Alexandria database"}, "values": {"plasma_frequency_eV": 4.19, "rms_fermi_velocity_1e5_m_per_s": 6.68, "resistivity_times_mean_free_path_1e-16_ohm_m2": 20.1, "lowest_plasma_frequency_eV": 3.59, "highest_plasma_frequency_eV": 4.46, "resistivity_times_mean_free_path_along_best_axis_1e-16_ohm_m2": 17.6, "resistivity_times_mean_free_path_along_worst_axis_1e-16_ohm_m2": 28.1}, "ground_state": {"method": "r²SCAN", "program": "dft", "energy_above_hull_meV_per_atom": 13, "magnetic_order": "none"}, "notes_on_the_results": {"notes": ["The plasma frequency is 4.46 eV in the ab plane and 3.59 along c, with a root mean square of 4.19. On their own k-mesh, these sums have 0.39 states per eV and atom at the Fermi level.", "The resistivity times λ is 17.6 × 10⁻¹⁶ Ω m² in the ab plane and 28.1 along c, with a harmonic mean of 20.1."]}, "run_times": {"this_property": ["r²SCAN single point with band energies (10 atoms, 192 k-points, bands at 40 k-points): 33 s on 4 vCPUs (AMD EPYC).", "r²SCAN single point with band energies, 4 runs (10 atoms, 192 k-points): from 15 s (bands at 92 k-points) to 39 s (bands at 320 k-points) on 16 vCPUs (AMD EPYC), summing to 1.8 min.", "BoltzTraP2, band interpolation and Boltzmann transport, 3 runs (10 atoms): from 6 s (6 bands, 40 irreducible k-points) to 7 s (7 bands, 216 irreducible k-points) on 4 vCPUs (AMD EPYC), summing to 19 s.", "Together these used 33 vCPU-minutes."]}}